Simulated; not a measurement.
{"formula": "LaAl(PO4)2", "space_group": "P-3", "property": "electric field gradients and quadrupole couplings", "method": {"name": "r²SCAN", "program": "dft", "known_error": "In our tests on 74 crystals, 83 quadrupole couplings of various elements lay typically 10% from the measured ones, and within 25% four times in five, though small ones can be far off."}, "notes": ["The gradients are for atoms at rest. Vzz is the tensor's principal value of largest size. A coupling is the size of eQVzz/h, for the isotope's tabulated quadrupole moment Q (Stone, IAEA, INDC(NDS)-0833, 2021). A site's number counts its element's sites in the structure's order.", "The remaining notes are on the crystal's structure and ground state.", "The gap in r²SCAN is typically 20 to 30% too narrow, by our tests."], "structure": {"cell": {"a": 4.871, "c": 6.766}, "sites": [["La", "1a", 0, 0, 0], ["Al", "1b", 0, 0, 0.5], ["P", "2d", "1/3", "2/3", 0.2596], ["O", "2d", "1/3", "2/3", 0.0325], ["O", "6g", 0.0856, 0.3329, 0.3266]], "relaxed_in": "r²SCAN", "starting_structure": "a calculated one from the Alexandria database"}, "values": {"sites": {"La": {"Vzz_1e21_V_per_m2": -10.1, "asymmetry": 0.0, "isotope": "139La", "quadrupole_coupling_size_MHz": 50.3, "highest_NQR_line_MHz": 10.8}, "Al": {"Vzz_1e21_V_per_m2": -0.32, "asymmetry": 0.0, "Vzz_axis": "along c", "isotope": "27Al", "quadrupole_coupling_size_MHz": 1.14, "highest_NQR_line_MHz": 0.343}, "P": {"Vzz_1e21_V_per_m2": -0.77, "asymmetry": 0.0}, "O1": {"Vzz_1e21_V_per_m2": 6.65, "asymmetry": 0.0, "isotope": "17O", "quadrupole_coupling_size_MHz": 4.12, "highest_NQR_line_MHz": 1.23}, "O2": {"Vzz_1e21_V_per_m2": 9.16, "asymmetry": 0.33, "isotope": "17O", "quadrupole_coupling_size_MHz": 5.67, "highest_NQR_line_MHz": 1.66}}}, "ground_state": {"method": "r²SCAN", "program": "dft", "energy_above_hull_meV_per_atom": 24, "magnetic_order": "none"}, "notes_on_the_results": {"notes": ["By Löwdin's projections, Al's p orbital along the axis of Vzz holds 0.45 electrons, and the two across it 0.40 each on average. These counts move charge from anions to cations, so they compare only between sites with like neighbours, and to about 0.03 electron. In our tests an imbalance of under 0.2 electron followed the gradient poorly."]}, "run_times": {"this_property": ["r²SCAN single point with electric field gradients (12 atoms, 288 k-points): 9 s on 4 vCPUs (AMD EPYC).", "r²SCAN single point (12 atoms, 288 k-points): 13 s on 4 vCPUs (AMD EPYC).", "Together these used 88 vCPU-seconds."]}}